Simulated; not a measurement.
{"formula": "K2ErTmTe4", "space_group": "P2/m", "property": "Bader charges", "method": {"name": "r²SCAN+rVV10, with Bader's analysis of the density", "program": "our DFT code", "known_error": "In our tests on ten compounds of lanthanides with 4f in the core, our DFT code's charge on the lanthanide was 0.03 to 0.08 e higher than VASP's, and no other element's differed by more."}, "notes": ["A Bader charge is not an oxidation state: in a salt it's usually smaller, and in an alloy it also counts how the atoms share the space.", "Our own script averages the atoms' charges, and gives any maximum of the density on a bond between two like atoms of a non-metal or metalloid to those atoms.", "The values leave out spin–orbit coupling.", "The remaining notes are on the crystal's structure and ground state.", "Er and Tm are calculated as trivalent, with their 4f electrons held in the core, so those moments and levels are left out. Their PAW files are pslibrary's, regenerated with an added f projector that was set by agreement with VASP.", "Tm's empty 4f level may really lie below the conduction band, and narrow the gap.", "The gap in r²SCAN+rVV10 is typically 20 to 30% too narrow, by our tests.", "With spin–orbit coupling a gap in r²SCAN+rVV10 is usually too narrow, so it needn't be nearer the real one than the gap without.", "The ground state's values with spin–orbit coupling are our DFT code's without it, plus the changes that VASP finds in r²SCAN, since our DFT code can't add it with our PAW files that hold 4f electrons in the core."], "caution": "The crystal's structure or ground state is in some doubt; see the notes after the results.", "structure": {"cell": {"a": 7.642, "b": 4.414, "c": 8.486, "beta": 107.49}, "sites": [["K", "1a", 0, 0, 0], ["K", "1e", 0.5, 0.5, 0], ["Er", "1f", 0, 0.5, 0.5], ["Tm", "1g", 0.5, 0, 0.5], ["Te", "2m", 0.2374, 0, 0.7093], ["Te", "2n", 0.2645, 0.5, 0.2912]], "relaxed_in": "r²SCAN+rVV10", "starting_structure": "a calculated one from the Alexandria database"}, "values": {"mean_charges_e": {"K": 0.79, "Er": 1.81, "Tm": 1.82, "Te": -1.3}, "mean_basin_volumes_Å3": {"K": 22.1, "Er": 17.0, "Tm": 16.7, "Te": 48.8}}, "ground_state": {"method": "r²SCAN+rVV10", "program": "our DFT code", "energy_above_hull_meV_per_atom": 0, "magnetic_order_without_4f_moments": "none"}, "notes_on_the_results": {"notes": ["The remaining notes are on the crystal's structure and ground state.", "The ground state's band edges weren't searched for again with spin–orbit coupling, so its gap with that may be too wide."]}, "run_times": {"this_property": ["Our DFT code, r²SCAN+rVV10 single point with Bader charges (8 atoms, 140 k-points): 42 s on 4 vCPUs (Intel Xeon)."]}}